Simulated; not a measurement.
{"formula": "Nd2Te3", "space_group": "Pnma", "property": "the band gap in the modified Becke–Johnson potential, a semilocal stand-in for a hybrid", "method": {"name": "the mBJ potential, starting from the crystal as relaxed in r²SCAN+rVV10", "program": "VASP 6.6.1", "run_in": "mBJ", "in_general": "Tran and Blaha's potential (2009) is made for gaps. It is self-consistent on the ground state's structure and magnetic order, without spin–orbit coupling. In our tests against measured gaps, it erred by 0.2 eV without bias for 29 common s–p semiconductors, where r²SCAN was 0.55 too low. mBJ averaged 0.7 too low for wide-gap insulators, 0.4 for empty d shells and 1.3 for copper(I). Open d shells can be far off. VASP gives the potential and its levels, and our own scripts find the band edges.", "caveats": ["The authors of mBJ fitted its two parameters to the measured band gaps of 23 solids, and this crystal may have been among them.", "Our PAW files hold the 4f electrons of Nd in the core, as those of a trivalent ion, so its 4f moments and levels are left out unless a method treats that shell by name."]}, "structure": {"cell": {"a": 12.294, "b": 4.411, "c": 11.982}, "sites": [["Nd", "4c", 0.0166, 0.25, 0.1874], ["Nd", "4c", 0.1961, 0.25, 0.4985], ["Te", "4c", 0.1193, 0.25, 0.9428], ["Te", "4c", 0.2748, 0.25, 0.1982], ["Te", "4c", 0.4569, 0.25, 0.8764]], "relaxed_in": "r²SCAN+rVV10", "starting_structure": "a measured one from the Crystallography Open Database"}, "values": {"band_gap_in_mBJ_in_eV": 0.31, "excess_of_the_least_direct_gap_over_the_band_gap_in_mBJ_in_eV": 0}, "notes_on_the_results": {"notes": ["Band gap in mBJ, by VASP, on the structure that r²SCAN+rVV10 gave: 0.31 eV, direct, at Γ.", "The potential's strength c, which follows from the cell's mean of |∇ρ|/ρ, is 1.19. Becke and Johnson's own potential has c = 1.", "Band gap in r²SCAN+rVV10 itself, by our DFT code in the ground state: 0.14 eV, direct, at Γ."]}, "run_times": {"this_calculation": ["VASP, mBJ ground state and band-edge search (20 atoms, 32 k-points): 5.2 min on 16 vCPUs (Intel Xeon)."]}}